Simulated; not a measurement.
{"formula": "RbNa2InF6", "space_group": "R3", "property": "relaxed structure and formation energy", "method": {"name": "r²SCAN", "program": "dft", "known_error": "On oxides and halides in our tests, it missed measured formation enthalpies by 0.07 eV per atom and volumes by 1% on average. Its competing phases and elements may have used any of our builds. Put on one zero, their energies agreed within 0.13 meV per atom in nine of ten, but about one magnetic run in fifty ended in another state."}, "notes": ["A learned potential took the relaxation's first steps, and DFT finished it. No distortion of lower symmetry was looked for, except any that an order of spins or orbitals brings, so the crystal may be unstable against one.", "The hull is built from a list of measured and predicted phases of these elements, in the same method. Most of those were relaxed by a learned potential and then loosely by DFT, which in a few left the potential's cell as it was.", "A label such as Na1 counts that element's sites, in the structure's order.", "The formation energy is relative to bcc Rb, bcc Na, tetragonal In and F₂ molecules.", "Our list of phases has no other structure of this formula, so none was compared.", "The gap of a halide in r²SCAN is typically 25 to 35% too narrow, by our tests."], "structure": {"cell": {"a": 5.887, "c": 15.908}, "sites": [["Rb", "3a", 0, 0, 0], ["Na", "3a", 0, 0, 0.2138], ["Na", "3a", 0, 0, 0.7293], ["In", "3a", 0, 0, 0.5285], ["F", "9b", 0.0033, 0.3115, 0.4649], ["F", "9b", 0.1151, 0.747, 0.2822]], "relaxed_in": "r²SCAN", "before_relaxation": {"source": "a calculated one from the Alexandria database", "space_group": "R3", "cell": {"a": 6.004, "c": 16.256}, "sites": [["Rb", "3a", 0, 0, 0], ["Na", "3a", 0, 0, 0.2127], ["Na", "3a", 0, 0, 0.7267], ["In", "3a", 0, 0, 0.5238], ["F", "9b", 0.0017, 0.3085, 0.4607], ["F", "9b", 0.1068, 0.7348, 0.2772]]}}, "values": {"formation_energy_eV_per_atom": -2.93, "energy_above_hull_meV_per_atom": 51, "cohesive_energy_eV_per_atom": 3.99, "band_gap_eV": 5.93, "gap_is_direct": false, "least_direct_gap_eV": 5.99, "density_g_per_cm3": 3.76, "volume_Å3_per_atom": 15.92, "magnetic_order": "none", "dimensions_of_bonding": 3, "is_polar": true, "nearest_neighbours_Å": {"In–F": 2.09, "Na–F": 2.21, "Rb–F": 2.67}, "neighbours": {"Rb": "6 F (3 at 2.67 and 3 at 2.93 Å) [RbF₆ octahedron, angles 75 to 111°; 3 more F at 3.45 Å]", "Na1": "6 F (3 at 2.21 and 3 at 2.43 Å) [NaF₆ octahedron, uneven bonds, angles 72 to 99°]", "Na2": "6 F (3 at 2.30 and 3 at 2.40 Å)", "In": "6 F (3 at 2.09 and 3 at 2.10 Å) [InF₆ octahedron, angles 81 to 98°]", "F1": "1 In at 2.09 Å, 2 Na at 2.30 and 2.43 Å and 1 Rb at 2.93 Å", "F2": "1 In at 2.10 Å, 2 Na at 2.21 and 2.40 Å and 1 Rb at 2.67 Å"}, "shortest_distances_of_other_pairs_Å": {"Na–In": 3.19, "Rb–Na": 3.4}, "lowest_mixture_of_other_formulas": [{"formula": "Na3InF6", "space_group": "P2_1/c", "share_of_atoms": 0.5, "formation_energy_eV_per_atom": -2.945, "structure_is_from": "the Materials Project"}, {"formula": "Rb2NaInF6", "space_group": "Fm-3m", "share_of_atoms": 0.5, "formation_energy_eV_per_atom": -3.015, "structure_is_from": "the Materials Project"}], "energy_above_that_mixture_meV_per_atom": 51}, "notes_on_the_results": {"notes": ["Through its 6 F, Na1 shares edges with 3 In, and corners with 6 Na (Na–F–Na 123 to 152°). Through its 6 F, Na2 shares a face with 1 In, and corners with 6 Na (Na–F–Na 123 to 152°) and 3 In. Through its 6 F, In shares a face with 1 Na, edges with 3 Na, and corners with 3 Na. That count leaves out Rb.", "No moments survive from a start with parallel spins.", "The band gap is indirect, from the zone-boundary point k = (0.5, 0, 0.5) to Γ. The least direct gap lies at Γ. Here k is in the reciprocal axes of the conventional cell."]}, "run_times": {"relaxation_and_ground_state": ["The learned potential PET-MAD, first guess at the structure, which DFT may not use (10 atoms): 20 s on 4 vCPUs (Intel Xeon).", "r²SCAN single point, 2 runs (10 atoms): 16 s (4×4×4 k-mesh, spin-polarised) and 23 s (320 k-points) on 4 vCPUs (Intel Xeon).", "r²SCAN relaxation (10 atoms, 4×4×4 k-mesh, 5 steps): 12 s on 4 vCPUs (Intel Xeon).", "r²SCAN single point with band energies, 2 runs (10 atoms, 4×4×4 k-mesh): 20 s (bands at 47 k-points) and 27 s (bands at 80 k-points) on 4 vCPUs (Intel Xeon).", "Together these used 7.9 vCPU-minutes."]}}